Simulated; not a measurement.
{"formula": "Ba5In2Al2IrO13Cl", "space_group": "P6_3/mmc", "property": "orbital make-up of the electronic states", "method": {"name": "r²SCAN, with Löwdin's projections of the states", "program": "our DFT code", "known_error": "In our tests on 61 crystals, our DFT code and VASP agreed within 0.05 eV on a centre and 1 point on a share nine times in ten, but another choice of orbitals often changes a share by 10 to 60% of itself, and typically moves a centre by 0.1 eV, or by 0.3 for an early metal's d and 0.7 for a metal's p."}, "notes": ["Our DFT code projects the states on free atoms' orbitals, made orthogonal by Löwdin's method, and our own script averages over energy, so counts and shares are approximate.", "A shell's centre is the mean energy of the middle 80% of its filled states, over all its element's atoms, and its marks are the means around their 10% and 90% points. Its count includes its share of the bonds, so a formally empty shell has one too.", "What a shell has below the lowest energy that is counted, as in the 2s bands of N, O and F, is left out, so its count can be short.", "Energies are from the valence-band top, and states are counted down to −12 eV, or −17 for Ba 5p and In 5s. A shell may have gaps between its marks, so its centre is a mean and needn't be a level. Weight in a distant band can pull a mark far out, and the centre too.", "The shares of the highest filled and the lowest empty state are means over any states that are degenerate with them. Those within 0.3 eV can differ, since a flatter band nearby can outweigh that state.", "The rest of the states lies in shells that aren't named, such as most elements' outer s, or in no orbital, as between the atoms. Most metals' empty p shells aren't projected on, so their neighbours' counts and shares take in part of that weight.", "The empty d shell of Ba is projected on for the shares, and not for the counts.", "The d shell of Ba is wide enough to take in part of the neighbours' states, so its weight in the filled states can be too high.", "These states are calculated without spin–orbit coupling, which would split Ba 5p, In 5p and Ir 5d.", "The remaining notes are on the crystal's structure and ground state.", "With spin–orbit coupling a gap in r²SCAN is usually too narrow, so it needn't be nearer the real one than the gap without.", "The magnetic orders were compared without spin–orbit coupling, which is strong on Ir, and can change which is lowest.", "r²SCAN can choose the wrong magnetic order, or give one to a crystal that really has none."], "caution": "The crystal's structure or ground state is in some doubt; see the notes after the results.", "structure": {"cell": {"a": 5.874, "c": 25.231}, "sites": [["Ba", "2b", 0, 0, 0.25], ["Ba", "4f", "1/3", "2/3", 0.0399], ["Ba", "4f", "1/3", "2/3", 0.6307], ["In", "4e", 0, 0, 0.1122], ["Al", "4f", "1/3", "2/3", 0.1817], ["Ir", "2a", 0, 0, 0], ["O", "2c", "1/3", "2/3", 0.25], ["O", "12k", 0.1548, 0.3096, 0.5474], ["O", "12k", 0.1734, 0.3468, 0.1551], ["Cl", "2d", "1/3", "2/3", 0.75]], "relaxed_in": "r²SCAN", "starting_structure": "a measured one from the Crystallography Open Database"}, "values": {"filled_shells": {"Ba 5p": {"electrons_per_atom": 5.9, "centre_eV": -11.78, "lower_mark_eV": -12.1, "upper_mark_eV": -11.1}, "In 5s": {"electrons_per_atom": 0.5, "centre_eV": -6.1, "lower_mark_eV": -7.0, "upper_mark_eV": -2.9}, "In 5p": {"electrons_per_atom": 0.8, "centre_eV": -4.1, "lower_mark_eV": -7.5, "upper_mark_eV": -2.1}, "Al 3p": {"electrons_per_atom": 0.8, "centre_eV": -3.53, "lower_mark_eV": -5.8, "upper_mark_eV": -2.1}, "Ir 5d": {"electrons_per_atom": 6.3, "centre_eV": -4.27, "lower_mark_eV": -6.3, "upper_mark_eV": -0.3}, "O 2p": {"electrons_per_atom": 5.1, "centre_eV": -2.77, "lower_mark_eV": -5.5, "upper_mark_eV": -1.3}, "Cl 3p": {"electrons_per_atom": 5.7, "centre_eV": -2.78, "lower_mark_eV": -3.5, "upper_mark_eV": -1.9}}, "shares_within_0.3_eV_of_the_valence_band_top_percent": {"Ir 5d": 54, "O 2p": 38, "Ba 5d": 3, "In 5s": 3, "In 5p": 1, "the rest": 2}, "shares_within_0.3_eV_of_the_conduction_band_bottom_percent": {"Ir 5d": 53, "O 2p": 40, "Ba 5d": 3, "In 5p": 1, "the rest": 2}, "shares_of_the_highest_filled_state_percent": {"Ir 5d": 53, "O 2p": 38, "Ba 5d": 3, "In 5s": 2, "In 5p": 1, "the rest": 2}, "shares_of_the_lowest_empty_state_percent": {"Ir 5d": 54, "O 2p": 37, "Ba 5d": 4, "In 5p": 1, "the rest": 3}}, "ground_state": {"method": "r²SCAN", "program": "our DFT code", "energy_above_hull_meV_per_atom": 0, "magnetic_order": "antiferromagnetic"}, "notes_on_the_results": {"notes": ["The highest energy at which Ba 5p holds most of the states is −11.39 eV, and the next band begins 4.20 eV above that.", "The remaining notes are on the crystal's structure and ground state.", "The ground state's band edges weren't searched for again with spin–orbit coupling, so its gap with that may be too wide.", "Without a U, the gap in r²SCAN of a compound with moments on an open d shell can be several times too narrow.", "By the formula's charges, its Ir has four 5d electrons, and in an octahedron spin–orbit coupling usually leaves such an ion with no moment (J = 0). So the real crystal may well have no moments on Ir, and no order of them. In our tests K₂OsBr₆ and Ba₂YIrO₆ kept their moments even with the coupling, though both are really non-magnetic (Warzanowski et al., doi:10.1103/PhysRevB.108.125120, 2023; and Hammerath et al., arXiv:1707.06027, 2017)."]}, "run_times": {"this_property": ["Our DFT code, r²SCAN single point with density of states, 2 runs (96 atoms, 45 k-points, 180-point k-mesh for the density of states, spin-polarised): 27 min each on 16 vCPUs (AMD EPYC).", "Of these, the runs added for the analysis of the shells (methods run: r²SCAN) used 7.1 vCPU-hours.", "Of these, the runs added for the analysis of the band edges (methods run: r²SCAN) used 7.2 vCPU-hours.", "A calculation may also rest on runs that weren't added for it."]}}